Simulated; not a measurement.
{"formula": "Sc4MgZn5", "space_group": "P4/mmm", "property": "plasma frequency and Fermi velocity", "method": {"name": "r²SCAN", "program": "The DFT code and BoltzTraP2 26.3.1", "known_error": "In our tests on 28 metals, its plasma frequencies missed the measured ones by 13% in the median and were mostly too high, most of all in the magnets Fe and FeSn, at 1.7 and 2.6 times the measured."}, "notes": ["BoltzTraP2 interpolated the bands from 304 irreducible k-points. The sums over the Fermi surface are at 300 K, without spin–orbit coupling. The plasma frequency is Drude's, unscreened. All electrons are taken to have one mean free path λ, which isn't calculated. Correlations that make electrons heavier are left out."], "structure": {"cell": {"a": 3.317, "c": 16.591}, "sites": [["Sc", "2g", 0, 0, 0.199], ["Sc", "2g", 0, 0, 0.3993], ["Mg", "1a", 0, 0, 0], ["Zn", "1d", 0.5, 0.5, 0.5], ["Zn", "2h", 0.5, 0.5, 0.0992], ["Zn", "2h", 0.5, 0.5, 0.3002]], "relaxed_in": "r²SCAN", "starting_structure": "a calculated one from the Alexandria database"}, "values": {"plasma_frequency_eV": 3.68, "rms_fermi_velocity_1e5_m_per_s": 3.82, "resistivity_times_mean_free_path_1e-16_ohm_m2": 15.6, "lowest_plasma_frequency_eV": 3.16, "highest_plasma_frequency_eV": 3.91, "resistivity_times_mean_free_path_along_best_axis_1e-16_ohm_m2": 13.9, "resistivity_times_mean_free_path_along_worst_axis_1e-16_ohm_m2": 20.6}, "ground_state": {"method": "r²SCAN", "program": "dft", "energy_above_hull_meV_per_atom": 31, "magnetic_order": "none"}, "notes_on_the_results": {"notes": ["The plasma frequency is 3.91 eV in the ab plane and 3.16 along c, with a root mean square of 3.68. On their own k-mesh, these sums have 0.65 states per eV and atom at the Fermi level.", "The resistivity times λ is 13.9 × 10⁻¹⁶ Ω m² in the ab plane and 20.6 along c, with a harmonic mean of 15.6."]}, "run_times": {"this_property": ["r²SCAN single point with band energies (10 atoms, 288 k-points, bands at 56 k-points): 17 s on 4 vCPUs (AMD EPYC).", "r²SCAN single point with band energies, 4 runs (10 atoms, 288 k-points): from 9 s (bands at 128 k-points) to 17 s (bands at 320 k-points) on 16 vCPUs (AMD EPYC), summing to 52 s.", "BoltzTraP2, band interpolation and Boltzmann transport, 3 runs (10 atoms, 9 bands): from 5 s (56 irreducible k-points) to 6 s (304 irreducible k-points) on 4 vCPUs (AMD EPYC), summing to 17 s.", "Together these used 16 vCPU-minutes."]}}